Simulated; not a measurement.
{"material": "amorphous C₄₁Si₃₀H₂₀N₉ at 2.098 g/cm³", "family": "covalent amorphous films", "design": {"base": "C", "second": "H", "second_percent": 20, "third": "Si", "third_percent": 30, "fourth": "N", "fourth_percent": 9, "packing": 81}, "nominal_atomic_percent": {"C": 41.0, "H": 20.0, "N": 9.0, "Si": 30.0}, "method": "One cell of this glass, which learned potentials quenched from the melt and DFT then relaxed. One cell's values scatter about the glass's. Springs hindered gas molecules from forming while it was hot, and where there is Si they also hinder any O from bonding to C or H. The density is an input. So fast a quench leaves far more dangling bonds than a real film has, and the composition may really crystallise or unmix. VASP then calculated the cells in r²SCAN+rVV10 at one k-point, without spin. A cell counts as relaxed if no force is over 0.15 eV/Å. A learned potential proposes how the ions follow a strain or a field, and directions in which it slides are pinned. That can leave one cell's modulus a fifth too high. The moduli are Voigt's averages, an upper bound. Neighbours are counted within 0.4 Å of the sum of their covalent radii but not across four-membered rings, and their means are over the atoms other than hydrogen. The mean bond length averages each kind of bond's median, and leaves out bonds to hydrogen. The formation energy is from the elements' crystals and molecules, whose runs had their own cutoff and k-meshes, with no correction. The electrons' responses are plain r²SCAN's. The spectrum is of independent electrons on a finer mesh, with the empty bands raised by HSE06's shift. The index is at 633 nm, from ε∞ in a finite field, with that spectrum's dispersion. A defect's absorption can pull a cell's index below √ε∞.", "check_against_measurements": {"summary": "Against measurements on deposited films, at their measured densities, this method's mean error, and its root-mean-square error in a change, were: Young's modulus 15% high and 31% (9 cases, and 4 with no value); index 31% high and 76% (10 cases, and 7 with no value); dielectric constant κ 4% low and 23% (13 cases, and 1 with no value). Over amorphous materials of all sorts, they were 1% high and 2% for 50 bond lengths, and 1% high and 13% for 53 coordination numbers. The index did no better than predicting no change. No formation energy or thermal conductivity was compared.", "properties": {"Young's modulus": {"bar": "missed, with an error in a change of 31%, against a bar of 22% and 143% for predicting no change", "least_change_taken_as_resolved": "37%"}, "dielectric constant κ": {"bar": "missed, with an error in a change of 23%, against a bar of 15% and 40% for predicting no change", "least_change_taken_as_resolved": "27%"}, "mean bond length": {"bar": "missed, with an error in a change of 2.7% among films, against a bar of 2% and 22% for predicting no change", "least_change_taken_as_resolved": "4%"}, "mean coordination number": {"bar": "missed, with an error in a change of 13% (15% among films), against a bar of 10% and 69% for predicting no change", "least_change_taken_as_resolved": "17%"}}, "failed": {"refractive index": "an error in a change of 76%, against a bar of 3.5% and 18% for predicting no change"}}, "atoms_in_the_cell": {"C": 48, "H": 23, "N": 11, "Si": 35}, "density_g_per_cm3": 2.098, "youngs_modulus_gpa": 114.865, "mean_coordination": 3.521, "mean_bond_length_angstrom": 1.786, "formation_energy_ev_per_atom": 0.089, "pressure_gpa": -1.419, "bulk_modulus_gpa": 72.794, "shear_modulus_gpa": 46.428, "hse06_gap_between_levels_at_gamma_ev": 0.713, "failures": ["It gave no response to a field. Its ε∞ was very uneven or far too large, as a level in the gap can make it, and is left out."], "structure_from_the_learned_potential": {"cubic_cell_side_angstrom": 11.119, "positions_angstrom": {"C": [[9.202, 7.237, 3.775], [9.401, 1.926, 9.726], [0.843, 4.445, 4.617], [2.848, 7.656, 2.312], [10.004, 7.231, 9.033], [5.7, 4.993, 2.907], [2.128, 7.303, 3.526], [2.589, 9.585, 8.16], [6.304, 7.021, 10.831], [2.712, 1.745, 5.002], [6.265, 7.803, 4.336], [10.896, 4.101, 3.991], [8.802, 4.627, 2.248], [10.332, 2.863, 3.285], [7.746, 7.091, 6.9], [3.508, 6.514, 10.571], [9.856, 7.378, 10.415], [6.458, 5.536, 11.089], [4.661, 5.694, 5.792], [4.565, 9.086, 10.352], [7.596, 10.373, 5.28], [2.228, 10.397, 0.023], [4.801, 10.286, 5.873], [2.418, 7.212, 10.068], [0.289, 8.544, 5.516], [6.723, 0.786, 8.05], [1.986, 4.827, 5.296], [10.852, 1.457, 3.426], [5.138, 4.622, 10.821], [9.18, 3.182, 2.59], [3.842, 5.146, 10.536], [6.413, 1.587, 5.127], [4.186, 7.538, 2.135], [4.112, 2.608, 8.114], [6.744, 2.309, 4.126], [2.73, 3.255, 8.216], [9.009, 0.67, 10.018], [5.62, 10.562, 2.928], [3.207, 0.112, 0.481], [4.921, 4.208, 5.676], [9.303, 9.714, 7.1], [9.445, 7.538, 0.485], [8.806, 9.687, 5.687], [7.863, 5.069, 5.112], [4.487, 0.178, 3.088], [1.266, 9.975, 8.049], [7.117, 2.261, 7.665], [7.483, 9.103, 9.419]], "H": [[2.23, 8.012, 1.486], [1.607, 6.68, 9.58], [2.091, 2.986, 7.38], [1.176, 6.813, 3.293], [10.955, 7.714, 8.73], [2.988, 5.088, 2.063], [1.836, 4.741, 6.381], [7.734, 2.218, 6.75], [2.758, 4.342, 8.275], [1.227, 10.479, 0.451], [8.906, 10.606, 7.596], [7.831, 11.005, 4.415], [2.172, 1.649, 5.955], [9.723, 0.045, 10.564], [0.259, 7.543, 5.971], [2.207, 2.903, 9.108], [4.041, 1.672, 7.546], [9.495, 5.019, 1.488], [5.082, 1.855, 10.6], [10.385, 2.267, 10.043], [3.062, 4.417, 10.356], [0.785, 10.31, 8.977], [4.433, 2.254, 9.086]], "N": [[5.06, 7.94, 7.779], [3.962, 2.72, 1.616], [8.212, 0.523, 2.24], [7.696, 9.025, 1.467], [6.798, 2.978, 1.22], [6.452, 11.114, 0.064], [6.316, 5.041, 7.904], [10.022, 9.597, 2.95], [3.07, 8.064, 5.755], [2.1, 10.454, 4.321], [9.103, 4.486, 8.023]], "Si": [[8.287, 3.1, 8.85], [3.119, 6.472, 5.045], [9.291, 5.358, 3.858], [3.944, 4.128, 2.651], [4.68, 7.598, 0.376], [4.821, 10.726, 10.915], [8.576, 8.266, 8.089], [9.773, 0.162, 2.852], [6.654, 4.509, 9.605], [9.101, 8.293, 2.195], [6.021, 9.541, 4.5], [0.013, 9.864, 6.759], [10.464, 5.246, 8.796], [3.282, 1.163, 1.992], [7.364, 11.027, 9.538], [5.787, 6.612, 6.976], [3.362, 3.496, 4.794], [5.56, 3.443, 7.285], [3.888, 8.985, 6.939], [1.885, 8.77, 4.681], [7.691, 8.207, 11.071], [5.209, 6.723, 3.44], [7.991, 5.286, 6.975], [3.644, 0.104, 4.751], [5.804, 8.255, 9.31], [6.35, 4.162, 4.458], [6.324, 0.186, 6.383], [5.238, 2.909, 0.486], [7.721, 7.056, 5.003], [9.918, 8.789, 4.533], [1.543, 0.958, 3.67], [7.005, 4.703, 1.581], [6.968, 10.57, 1.628], [7.71, 2.159, 2.419], [2.77, 9.044, 9.908]]}}, "structure_relaxed_by_dft": {"cubic_cell_side_angstrom": 11.119, "positions_angstrom": {"C": [[9.242, 7.235, 3.751], [9.336, 2.023, 9.862], [0.817, 4.414, 4.639], [2.784, 7.571, 2.312], [9.983, 7.25, 9.022], [5.635, 5.04, 2.909], [2.106, 7.238, 3.556], [2.584, 9.697, 8.093], [6.304, 7.016, 10.845], [2.727, 1.745, 4.995], [6.327, 7.842, 4.224], [10.862, 4.127, 3.97], [8.743, 4.591, 2.277], [10.277, 2.867, 3.351], [7.782, 7.194, 6.824], [3.495, 6.547, 10.506], [9.875, 7.413, 10.409], [6.419, 5.519, 11.104], [4.609, 5.696, 5.882], [4.543, 9.111, 10.346], [7.696, 10.441, 5.29], [2.196, 10.462, 11.075], [4.852, 10.269, 5.846], [2.389, 7.305, 10.024], [0.332, 8.483, 5.553], [6.789, 0.724, 8.059], [1.928, 4.769, 5.359], [10.836, 1.465, 3.456], [5.11, 4.616, 10.799], [9.068, 3.157, 2.716], [3.798, 5.202, 10.455], [6.138, 1.755, 5.371], [4.123, 7.556, 2.12], [4.151, 2.205, 7.942], [6.585, 2.354, 4.216], [2.886, 3.037, 8.144], [9.005, 0.73, 10.09], [5.645, 10.575, 2.922], [3.188, 0.158, 0.43], [4.884, 4.256, 5.715], [9.349, 9.721, 7.191], [9.545, 7.544, 0.5], [8.98, 9.8, 5.695], [7.846, 5.114, 5.124], [4.505, 0.188, 3.064], [1.301, 10.208, 7.934], [7.245, 2.172, 7.658], [7.486, 9.111, 9.45]], "H": [[2.12, 7.84, 1.482], [1.549, 6.779, 9.567], [2.117, 2.814, 7.402], [1.143, 6.748, 3.363], [10.895, 7.773, 8.681], [2.943, 5.108, 2.063], [1.788, 4.624, 6.44], [7.947, 2.114, 6.8], [3.079, 4.114, 8.115], [1.195, 10.548, 0.395], [9.027, 10.654, 7.674], [7.892, 0.107, 4.55], [2.216, 1.624, 5.963], [9.738, 0.128, 10.647], [0.354, 7.48, 6.006], [2.434, 2.807, 9.115], [3.881, 1.187, 7.641], [9.436, 4.902, 1.478], [5.02, 1.888, 10.584], [10.289, 2.398, 10.242], [3.038, 4.49, 10.145], [0.833, 10.62, 8.844], [4.652, 2.057, 8.901]], "N": [[5.065, 7.984, 7.787], [3.91, 2.741, 1.629], [8.206, 0.52, 2.237], [7.752, 9.03, 1.453], [6.721, 2.947, 1.301], [6.459, 11.114, 0.063], [6.43, 5.321, 8.003], [10.048, 9.605, 2.958], [3.109, 8.087, 5.737], [2.101, 10.445, 4.331], [9.076, 4.516, 8.059]], "Si": [[8.213, 3.133, 8.887], [3.131, 6.478, 5.094], [9.273, 5.36, 3.864], [3.912, 4.16, 2.648], [4.648, 7.619, 0.363], [4.825, 10.764, 10.863], [8.554, 8.309, 8.093], [9.757, 0.174, 2.866], [6.539, 4.547, 9.542], [9.136, 8.302, 2.21], [6.121, 9.58, 4.485], [11.109, 9.891, 6.673], [10.437, 5.247, 8.836], [3.262, 1.161, 1.989], [7.387, 11.028, 9.569], [5.777, 6.628, 7.029], [3.358, 3.507, 4.803], [5.546, 2.829, 6.823], [3.92, 9.028, 6.91], [1.899, 8.756, 4.679], [7.685, 8.205, 11.063], [5.216, 6.787, 3.385], [7.95, 5.377, 7.019], [3.679, 0.099, 4.748], [5.8, 8.263, 9.33], [6.32, 4.2, 4.446], [6.384, 0.157, 6.364], [5.191, 2.923, 0.496], [7.74, 7.075, 4.964], [9.974, 8.777, 4.553], [1.535, 0.959, 3.694], [6.95, 4.683, 1.598], [6.982, 10.563, 1.624], [7.569, 2.109, 2.591], [2.759, 9.098, 9.855]]}}, "run_times": ["melt and quenches on learned NEPs in LAMMPS, and an anneal on PET-MAD-S 1.6, 6 runs (117 to 118 atoms): 5,732 to 5,913 s each on 4 vCPUs (AMD EPYC).", "r²SCAN+rVV10 relaxation in VASP, 6 runs (117 to 118 atoms): 422 to 1,799 s each on 16 vCPUs (AMD EPYC, Intel Xeon).", "r²SCAN response to a field in VASP, with no result, 2 runs: 79 to 99 s each on 16 vCPUs (AMD EPYC).", "r²SCAN+rVV10 elastic constants in VASP, 6 runs (117 to 118 atoms): 645 to 2,577 s each on 16 vCPUs (AMD EPYC, Intel Xeon).", "HSE06 levels in VASP, 4 runs (117 atoms): 106 to 1,684 s each on 16 vCPUs (AMD EPYC, Intel Xeon).", "r²SCAN optical spectrum in VASP, 4 runs (117 atoms): 308 to 942 s each on 16 vCPUs (AMD EPYC, Intel Xeon).", "r²SCAN response to a field in VASP, 2 runs (117 atoms): 1,243 to 2,154 s each on 16 vCPUs (AMD EPYC).", "r²SCAN response to a field in VASP (again, by damped steps, as the Born charges had missed their sum rule), 2 runs (117 atoms): 5,593 to 5,683 s each on 16 vCPUs (AMD EPYC).", "r²SCAN+rVV10 force constants in VASP, 2 runs (117 atoms): 502 to 1,058 s each on 16 vCPUs (AMD EPYC, Intel Xeon)."]}